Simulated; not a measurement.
{"formula": "PbCrO4", "space_group": "P2_1/c", "property": "the elastic constants, and the bulk, shear and Young's moduli", "method": {"name": "small strains, starting from the crystal as relaxed in r²SCAN+D3", "program": "our DFT code", "run_in": "r²SCAN+D3", "as_run": ["Our DFT code strained the relaxed crystal, in r²SCAN+D3."], "in_general": "The cell is strained slightly along each independent direction, its atoms are relaxed, and the elastic constants are read from the stresses, in the ground state's own method and magnetic order. The moduli are Hill's means for a dense polycrystal at 0 K. They say how a perfect crystal gives at first, and nothing of when it yields or breaks. Our DFT code, VASP or ABINIT gives the forces and stresses, and our own scripts fit the constants to them. Outside our DFT code they also relax the atoms, and they correct VASP's stress for its cutoff."}, "notes": ["Our DFT code strained the relaxed crystal, in r²SCAN+D3."], "caution": "Some of these results are doubtful; see the notes after them.", "structure": {"cell": {"a": 6.773, "b": 7.392, "c": 8.701, "beta": 127.41}, "sites": [["Pb", "4e", 0.1757, 0.1437, 0.2796], ["Cr", "4e", 0.3227, 0.6652, 0.2016], ["O", "4e", 0.1429, 0.6551, 0.6265], ["O", "4e", 0.198, 0.5078, 0.2509], ["O", "4e", 0.3459, 0.6008, 0.0312], ["O", "4e", 0.3933, 0.2127, 0.1119]], "relaxed_in": "r²SCAN+D3", "starting_structure": "a measured one from the Crystallography Open Database"}, "values": {"bulk_modulus_in_GPa": 53, "shear_modulus_in_GPa": 23, "Young's_modulus_in_GPa": 60}, "notes_on_the_results": {"notes": ["Elastic constants in GPa (atoms relaxed under strains of about 1%, x along a and y in the plane of a and b): C₁₁ = 117, C₁₂ = 23.4, C₁₃ = 33.7, C₂₂ = 98.6, C₂₃ = 35.0, C₃₃ = 80.0, C₄₄ = 27.4, C₅₅ = 14.3, C₆₆ = 17.9, C₁₅ = 3.1, C₂₅ = −7.1, C₃₅ = −2.8, C₄₆ = −8.1.", "A polycrystal, by Hill's mean: bulk modulus 52.8 GPa, shear modulus 22.9 GPa, Young's modulus 60.1 GPa, Poisson's ratio 0.31."], "on_the_method": {"caveats": ["D3's coefficients change steeply with this crystal's size, which may have given it a false cell, energy, modulus or magnetic order."]}}, "run_times": {"this_calculation": ["Our DFT code, r²SCAN+D3 relaxation in a fixed cell for the elastic constants, 9 runs (24 atoms, 60 k-points): from 12 s (1 step) to 2.8 min (7 steps) on 16 vCPUs (AMD EPYC), summing to 8.8 min."]}}